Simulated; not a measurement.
{"formula": "CsRhH4", "space_group": "C2/c", "property": "electric field gradients and quadrupole couplings", "method": {"name": "r²SCAN", "program": "dft", "known_error": "In our tests on 74 crystals, 83 quadrupole couplings of various elements lay typically 10% from the measured ones, and within 25% four times in five, though small ones can be far off."}, "notes": ["The gradients are for atoms at rest. Vzz is the tensor's principal value of largest size. A coupling is the size of eQVzz/h, for the isotope's tabulated quadrupole moment Q (Stone, IAEA, INDC(NDS)-0833, 2021). A site's number counts its element's sites in the structure's order.", "Our tests had no ²H.", "The remaining notes are on the crystal's structure and ground state.", "The gap in r²SCAN is typically 20 to 30% too narrow, by our tests."], "caution": "Some of these results are doubtful; see the notes after them.", "structure": {"cell": {"a": 6.398, "b": 12.869, "c": 4.91, "beta": 94.78}, "sites": [["Cs", "4e", 0, 0.1445, 0.25], ["Rh", "4e", 0, 0.4534, 0.25], ["H", "8f", 0.1117, 0.3631, 0.4163], ["H", "8f", 0.1549, 0.4518, 0.9861]], "relaxed_in": "r²SCAN", "starting_structure": "a calculated one from the Alexandria database"}, "values": {"sites": {"Cs": {"Vzz_1e21_V_per_m2": 8.08, "asymmetry": 0.97, "Vzz_axis": "at 58° to the line to its nearest atom, an H", "isotope": "133Cs", "quadrupole_coupling_size_MHz": 0.67, "highest_NQR_line_MHz": 0.129}, "Rh": {"Vzz_1e21_V_per_m2": -8.83, "asymmetry": 0.28}, "H1": {"Vzz_1e21_V_per_m2": 1.51, "asymmetry": 0.07, "isotope": "2H", "quadrupole_coupling_size_MHz": 0.104, "highest_NQR_line_MHz": 0.08}, "H2": {"Vzz_1e21_V_per_m2": 0.78, "asymmetry": 0.89, "isotope": "2H", "quadrupole_coupling_size_MHz": 0.054, "highest_NQR_line_MHz": 0.052}}}, "ground_state": {"method": "r²SCAN", "program": "dft", "energy_above_hull_meV_per_atom": 47, "magnetic_order": "none"}, "notes_on_the_results": {"notes": ["Where the asymmetry is near 1, Vzz's sign and axis say little."]}, "run_times": {"this_property": ["r²SCAN single point with electric field gradients (12 atoms, 192 k-points): 15 s on 4 vCPUs (Intel Xeon)."]}}